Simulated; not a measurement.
{"formula": "TaCr2", "space_group": "P6_3/mmc", "property": "surface energy and work function", "of": {"face": "(1 0 -1 1)", "terminations": ["TaCr, with Cr at 0.37 Å beneath it as cut", "Ta, with 2 Cr at 0.55 Å beneath it as cut"]}, "method": {"name": "r²SCAN on a slab", "program": "dft", "known_error": "In our r²SCAN tests, work functions were 0.2 eV too low on average and up to 0.7 (37 faces of 16 crystals), and five elements' mean surface energies within 21% of measurement; compounds' are untested."}, "notes": ["The slab has no spin, so any moment that Cr would take up at the face is left out.", "The surface stress is rough: in our test on one face of a metal, it went from 0.8 to 1.9 N/m with the mesh and the thickness.", "The slab's two sides differ, so its energy and stress are their means, and any pair of numbers is in the order of the terminations.", "The slab is bare and stoichiometric. A learned potential (PET-OMat) chose its cut and starting positions, from which r²SCAN relaxed it, with its middle held. A reconstruction may have been missed, and no other thickness was tried.", "The values leave out spin–orbit coupling.", "The remaining notes are on the crystal's structure and ground state.", "A real form can lie above another if it is made at high pressure or temperature. DFT can also misrank two forms, as r²SCAN puts rutile above anatase, and hcp Co above bcc.", "r²SCAN puts the magnetic metals Cr, Fe and Co too low in energy beside many of their compounds, so one that has been made can seem unstable, most of all where that element is among its competing phases."], "caution": "The crystal's structure or ground state is in some doubt; see the notes after the results.", "structure": {"cell": {"a": 4.868, "c": 7.996}, "sites": [["Ta", "4f", "1/3", "2/3", 0.06], ["Cr", "2a", 0, 0, 0], ["Cr", "6h", 0.8302, 0.6604, 0.25]], "relaxed_in": "r²SCAN", "starting_structure": "a measured one from the Crystallography Open Database", "slab": {"atoms": 36, "thickness_A": 11.2, "surface_cell": {"a": 4.87, "b": 9.36, "gamma": 74.9}}}, "values": {"mean_surface_energy_J_per_m2": 3.65, "work_function_eV": [4.11, 4.38], "mean_tensile_surface_stress_averaged_over_directions_N_per_m": 3.0, "outer_atoms_move_out_from_slab_middle_A": [{"Ta": -0.22, "Cr": -0.25}, {"Ta": -0.23}]}, "ground_state": {"method": "r²SCAN", "program": "dft", "energy_above_hull_meV_per_atom": 72, "magnetic_order": "none"}, "notes_on_the_results": {"notes": ["The cut breaks 43.2 Ta–Cr (2.84 to 2.87 Å), 15.9 Cr–Cr (2.39 to 2.48 Å) and 6.8 Ta–Ta (2.97 to 3.04 Å) bonds per nm², for the two new faces together.", "Another cut of this face gives 3.66 J/m², as the mean of its two sides.", "Another cut of this face gives 3.57 J/m².", "The remaining notes are on the crystal's structure and ground state.", "Another structure of this formula, one from the Materials Project in space group Fd-3m, lies 12 meV per atom below the crystal."]}, "run_times": {"this_property": ["The learned potential PET-OMat, first guess at the structure, which DFT may not use (12 atoms): 10 s on 4 vCPUs (AMD EPYC).", "The learned potential PET-OMat, screening and relaxations of candidate slabs, 4 runs (at most 112 atoms): from 54 s (1 face) to 3.6 min (12 faces) on 16 vCPUs (AMD EPYC), summing to 6.6 min.", "r²SCAN relaxation in a fixed cell, 6 runs (cell with vacuum): from 32 s (24 atoms, 64 k-points, 6 steps) to 6.6 min (72 atoms, 16 k-points, 9 steps) on 16 vCPUs (AMD EPYC), summing to 20 min.", "r²SCAN single point, 12 runs: from 11 s (12 atoms, 1,296 k-points) to 3.5 min (72 atoms, 36 k-points, cell with vacuum) on 16 vCPUs (AMD EPYC), summing to 19 min.", "Together these used 12 vCPU-hours.", "These runs were for 6 cuts of its faces together."]}}